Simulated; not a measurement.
{"formula": "Tl2TeBr6", "space_group": "P4/mnc", "property": "relaxed structure and ground state", "method": {"name": "r²SCAN", "program": "dft", "spin_orbit_shift_from": {"band gap": "r²SCAN+SOC", "formation energy": "r²SCAN+SOC"}, "in_general": "The crystal is relaxed with density functional theory in a plane-wave PAW code, using r²SCAN, a meta-GGA functional, with spin. DFT starts from a learned potential's guess (PET-MAD or PET-OMat) where that lies near the starting structure, and from the starting structure too where the guess goes far. A few collinear magnetic orders are tried wherever a moment survives, and the relaxation keeps the starting symmetry unless such an order lowers it. All this is at 0 K, for perfectly ordered crystals, without zero-point energy, spin–orbit coupling, a Hubbard U or long-range dispersion forces."}, "values": {"volume_Å3_per_atom": 33.94, "density_g_per_cm3": 5.52, "formation_energy_eV_per_atom": -0.7, "cohesive_energy_eV_per_atom": 2.3, "band_gap_eV": 2.32, "least_direct_gap_eV": 2.5, "formation_energy_with_spin_orbit_eV_per_atom": -0.651, "band_gap_with_spin_orbit_eV": 2.13, "magnetic_order": "none"}, "structure": {"cell": {"a": 7.411, "c": 11.125}, "sites": [["Tl", "4d", 0, 0.5, 0.25], ["Te", "2a", 0, 0, 0], ["Br", "4e", 0, 0, 0.2451], ["Br", "8h", 0.2004, 0.3067, 0]], "relaxed_in": "r²SCAN", "starting_structure": "a measured one from the Crystallography Open Database", "before_relaxation": {"space_group": "P4/mnc", "cell": {"a": 7.468, "c": 10.682}, "sites": [["Tl", "4d", 0, 0.5, 0.25], ["Te", "2a", 0, 0, 0], ["Br", "4e", 0, 0, 0.255], ["Br", "8h", 0.2292, 0.2883, 0]]}}, "measured": ["Measured at an unlisted temperature: a = 7.468 Å and c = 10.682 Å (Journal of Alloys and Compounds 367, 115, 2004; COD 1533512). The relaxed volume is 2.6% larger. In the measured cell, the relaxed fractional coordinates put every atom within 0.26 Å of its measured place."], "notes_on_the_results": {"notes": ["Relaxed Tl₂TeBr₆: space group P4/mnc, 18 atoms in the primitive cell, 33.94 Å³ per atom, 5.52 g/cm³", "Neighbours: Tl has 8 Br (4 at 3.46 and 4 at 3.71 Å) [distorted TlBr₈ cube; 4 more Br at 4.22 Å]. Te has 6 Br (4 at 2.71 and 2 at 2.73 Å) [TeBr₆ octahedron]. Br1 has 1 Te at 2.73 Å and 4 Tl at 3.71 Å. Br2 has 1 Te at 2.71 Å and 2 Tl at 3.46 Å.", "DFT ends in this structure both from the starting structure and from a learned potential's guess.", "Formation energy: −0.700 eV per atom, from hcp Tl (space group P6_3/mmc), trigonal Te (space group P3_121) and solid Br₂ (space group Cmce).", "Magnetism: no moments survive from a start with parallel spins.", "Band gap (r²SCAN): 2.32 eV, indirect, from a point near k = (0.08, 0, 0) to R. The least direct gap is 2.50 eV, at R. Here k is in the reciprocal axes of the conventional cell.", "Band gap in r²SCAN, with spin–orbit coupling: 2.13 eV, against 2.32 eV without it. With it the least direct gap is 2.24 eV.", "In r²SCAN the coupling raises the formation energy by 0.049 eV per atom, to −0.651."]}, "run_times": {"this_calculation": ["r²SCAN single point, 3 runs (18 atoms): from 26 s (3×3×3 k-mesh, spin-polarised) to 27 s (18 k-points, spin-polarised) on 4 vCPUs (Intel Xeon), summing to 79 s.", "r²SCAN relaxation, 2 runs (18 atoms, 18 k-points): 28 s (5 steps) and 34 s (6 steps) on 4 vCPUs (Intel Xeon).", "r²SCAN relaxation (18 atoms, 64 k-points, 2 steps): 12 s on 16 vCPUs (Intel Xeon).", "r²SCAN single point with band energies, 2 runs (18 atoms, 18 k-points): 7 s (bands at 29 k-points) and 8 s (bands at 21 k-points) on 16 vCPUs (Intel Xeon).", "r²SCAN single point with band energies, 3 runs (18 atoms, 18 k-points, bands at 10 k-points): 24 to 39 s each on 4 vCPUs (Intel Xeon), summing to 94 s.", "r²SCAN+SOC single point with band energies, 2 runs (18 atoms, 18 k-points): 13 s (bands at 11 k-points) and 35 s (with a search for the band edges over many further k-points) on 16 vCPUs (Intel Xeon).", "Together these used 36 vCPU-minutes."]}}